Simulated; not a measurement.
{"formula": "Ba2Au2AsP", "space_group": "P-6m2", "property": "optical response and colour of a metal", "method": {"name": "r²SCAN+rVV10", "program": "dft", "known_error": "In our tests on 21 metals, its reflectance near 633 nm missed the measured one by 4 percentage points in the median, but by 19 to 28 in copper, TiN and AuAl₂, and in an earlier test by 38 in VN."}, "notes": ["The spectrum is that of independent particles, without local fields or spin–orbit coupling. The free electrons' damping isn't calculated, but taken as 0.1 eV. The transitions between bands are smeared by 0.1 eV, and their lifetimes, which would smooth peaks and dips, are left out.", "A reflectance is a flat surface's at normal incidence, and the colour is that of its mirror reflection in daylight. They and ε are means over polarisations. The film is free-standing and has that mean ε, and the sunlight is AM1.5G. The sphere is far smaller than the wavelength, and a value for a range is a mean over photon energy.", "r²SCAN+rVV10 puts the filled d bands of Au too high, so any transitions from them begin too low, in a true metal by some tenths of an eV."], "caution": "Some of these results are doubtful; see the notes after them.", "values": {"unscreened_plasma_energy_of_free_electrons_eV": null, "polarisation_of_plasmon_and_onset": "none, as they are those of the mean ε", "lowest_plasmon_eV": null, "interband_onset_eV": null, "reflectance_percent": {"450 nm": 38, "550 nm": 46, "633 nm": 41, "650 nm": 40}, "permittivity_at_633_nm": {"ε1": 14, "ε2": 10}, "interband_ε2": {"0.5 eV": 10, "0.75 eV": 13, "1 eV": 8.1, "1.25 eV": 6.5, "1.5 eV": 7.8, "2 eV": 11, "3 eV": 8.8, "5 eV": 7.7}, "colour_CIELAB": {"L*": 72, "a*": -6, "b*": 7, "C*": 9}, "sunlight_absorbed_by_an_opaque_piece_percent": 62, "daylight_through_a_10_nm_film_percent": 28, "width_of_hyperbolic_range_eV": 0.0, "absorption_of_a_small_sphere_in_water_um2_per_um3": {"400 to 700 nm": 13, "700 to 1350 nm": 3.0}, "mean_interband_ε2_from_800_to_2500_nm": 9.2}, "structure": {"cell": {"a": 4.488, "c": 9.024}, "sites": [["Ba", "2g", 0, 0, 0.2458], ["Au", "1c", "1/3", "2/3", 0], ["Au", "1f", "2/3", "1/3", 0.5], ["As", "1d", "1/3", "2/3", 0.5], ["P", "1e", "2/3", "1/3", 0]], "relaxed_in": "r²SCAN+rVV10", "starting_structure": "a calculated one from the Open Quantum Materials Database"}, "ground_state": {"method": "r²SCAN+rVV10", "program": "dft", "energy_above_hull_meV_per_atom": 6, "magnetic_order": "none"}, "notes_on_the_results": {"notes": ["In this method it is a semimetal, whose few free carriers depend on how the Fermi level is smeared. Their plasma energy comes out about 1.2 eV (1.4 across c and 0.4 along c), which is too rough to count as a value, and the plasmon gets none either.", "Up to 8 eV, the mean ε₂ of the transitions between bands has local peaks of 13 at 0.7 eV and 18 at 2.3 eV. It is already over 1 at 0.3 eV, the lowest energy that is looked at, so no onset is given.", "At 633 nm, depending on the polarisation, it reflects 43% across c and 36% along c, a contrast of 6 points by the unrounded values.", "The absorption of a small sphere of it in water has no strong, clear peak between 0.5 and 5 eV, but rises to 50 μm² per μm³ by 5 eV. The sphere's plasmon needs ε₁ near −3.5 and a small ε₂.", "From 5.07 eV to 6.43 eV, ε₁ is negative for one polarisation and positive for another, and that is the widest of several such stretches. But to count as hyperbolic it has to be larger in size than ε₂ in both, and no such range is 0.05 eV wide. Within that stretch it comes nearest at 5.28 eV, where ε is −1.3 + 7.2i across c and 3.7 + 7.6i along c.", "The remaining notes are on the crystal's structure and ground state.", "The ground state's bands, in r²SCAN+rVV10, touch or overlap only slightly, and that functional can close a real gap."]}, "run_times": {"this_property": ["r²SCAN+rVV10 single point with independent-particle optics (6 atoms, 256 k-points, 93 bands, k·p interpolation between the k-points): 36 s on 4 vCPUs (AMD EPYC)."]}}